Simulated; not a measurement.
{"formula": "CsZnSbTe3", "space_group": "Cmcm", "property": "Mössbauer parameters", "of": {"nucleus": "121Sb"}, "method": {"name": "r²SCAN+rVV10", "program": "dft", "known_error": "In our tests its isomer shifts missed 16 measured ones by 0.5 mm/s on average, and its quadrupole couplings missed 83 measured ones of various elements, three of them Sb's, by 10% in the median."}, "notes": ["The parameters are for atoms at rest. Velocities are for the γ ray of 37.13 keV. The coupling is eQVzz, for the ground level's tabulated quadrupole moment Q of −543 mb (Stone, IAEA, INDC(NDS)-0833, 2021).", "The isomer shift is against InSb, from the density at the nucleus by a straight line that is fitted to the measured shifts of 16 sites. In our tests that line put InSb itself at +0.47 mm/s, and not at zero. How well it ranks similar crystals hasn't been tested.", "Spin–orbit coupling is left out, which can move the gradients at and beside Sb and Te. In our tests it moved some heavy elements' by next to nothing, and Bi's in Bi₂Se₃ by over half."], "caution": "The crystal's structure or ground state is in some doubt; see the notes after the results.", "values": {"sites": {"Sb": {"isomer_shift_mm_per_s": -6.56, "quadrupole_coupling_mm_per_s": -1.12, "Vzz_1e21_V_per_m2": 2.56, "asymmetry": 0.16, "Vzz_axis": "at 29° to its shortest bond (to Te)"}}}, "structure": {"cell": {"a": 4.399, "b": 16.523, "c": 11.623}, "sites": [["Cs", "4c", 0, 0.2587, 0.25], ["Zn", "4c", 0, 0.5473, 0.25], ["Sb", "4a", 0, 0, 0], ["Te", "4c", 0, 0.9495, 0.25], ["Te", "8f", 0, 0.375, 0.5511]], "relaxed_in": "r²SCAN+rVV10", "starting_structure": "a calculated one, made by putting other elements into a structure from the Materials Project or the Crystallography Open Database and relaxing it with the learned potential PET-OMat"}, "ground_state": {"method": "r²SCAN+rVV10", "program": "dft", "energy_above_hull_meV_per_atom": 0, "magnetic_order": "none"}, "notes_on_the_results": {"notes": ["By Löwdin's projections, Sb's valence shell holds 1.92 s and 2.67 p electrons, of which the p orbital along the axis of Vzz holds 0.87 electrons, and the two across it 0.90 each on average. These counts move charge from anions to cations, so they compare only between sites with like neighbours, and to about 0.03 electron. In our tests an imbalance of under 0.2 electron followed the gradient poorly. In a few test crystals an s electron was worth about −19 mm/s of shift, and a p electron +1.", "The remaining notes are on the crystal's structure and ground state.", "The ground state's bands, in r²SCAN+rVV10, touch or overlap only slightly, and that functional can close a real gap."]}, "run_times": {"this_property": ["r²SCAN+rVV10 single point with electric field gradients, 2 runs (12 atoms): 21 s (240 k-points) and 25 s (450 k-points) on 16 vCPUs (Intel Xeon).", "r²SCAN+rVV10 single point (12 atoms, 240 k-points): 23 s on 16 vCPUs (Intel Xeon).", "Together these used 18 vCPU-minutes."]}}